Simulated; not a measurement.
{"material": "amorphous La₂Si₂O₇", "defect": "interstitial Li", "method": "These results are calculated by density functional theory, in the hybrid HSE06 unless a key names another functional. The film is modelled by 6 periodic cells, with no surface, which were chosen from 8 for a low energy, a wide gap and few dangling bonds. First the learned potential PET-MAD-S 1.6 quenched them from the melt at about 70 K/ps, with springs to keep hot anions from pairing. r²SCAN then aged each by keeping whichever of over 100 local disturbances lowered it, and r²SCAN+rVV10 relaxed it to zero stress. Plain r²SCAN then relaxed its atoms once more. Each site is a random hollow of a cell. The film only relaxes about the defect, and isn't melted or annealed with it, so an impurity that was there during growth may be bonded otherwise. The search can move the defect by a bond or more, and to another place at each charge. Our plane-wave PAW DFT code relaxed each charge at fixed volume and spin, first in r²SCAN (500 eV) from distorted starts and from the neighbouring charges' structures, and then in HSE06 (450 eV) from the best of those, at Γ. Spin–orbit coupling and zero-point motion are left out. Charged cells have Kumagai and Oba's correction, and vertical levels that of Gake et al., both in our own code, with the film's dielectric constants from perturbation theory in r²SCAN, at Γ in one to three of its cells.", "known_error": "In our tests, mostly on vacancies, H and main-group guests in oxides and nitrides, a site's thermodynamic level in HSE06 moved by 0.05 eV in VASP at the same structures (root mean square), by 0.2 in a cell four times as large, and by 0.2 with 60% more starts, which moved a mean of six sites by 0.1. Most hardly moved, and a few by 1 eV or more. Those starts moved HSE06's vertical levels by 0.4 eV, and formation energies in both HSE06 and r²SCAN by 0.2, apart from two sites in Si₃N₄. Where we compared them, HSE06's gaps of such cells lay from about 1.5 eV under measured ones (SiO₂ and AlN) to about 1 over (Nb₂O₅), so whether a level near an edge is in a real film's gap isn't settled.", "check_against_measurements": "In HSE06, eleven vertical levels in amorphous oxides were 0.9 eV from measured absorption, photoemission and detrapping energies (root mean square), which misses our bar of 0.6, though an absorption also has the attraction that these leave out. The error in a change was 1.2 eV, against 2.1 for predicting none. HSE06's thermodynamic levels in two silicate glasses failed against redox potentials in melts: under 80% of pairs were in order, and changes were worse than predicting none. A melt compensates each charge and these cells don't, and the errors follow the defect's charge, by about 1 eV for each unit.", "definitions": "A level is the Fermi level at which two relaxed charges are equal in energy, whatever barrier lies between them. A vertical level keeps the atoms of its first charge, and has no attraction between electron and hole. Each method's edges are its own highest filled and lowest empty levels of the same cell with nothing added. They can be tail states, and they and the film's own traps can lie on the miscoordinated atoms that a fast quench leaves. U is the level at which a charge gains an electron less that at which it loses one. It is given only at sites where every carrier is on or beside the defect, and the spin on the Li changes in both steps with no bond between anions made or broken, so its mean needn't be the difference of the mean levels. A carrier counts as spread if under about half of it lies in a sphere of 15 atoms' volume. So small a cell can't hold a shallow, hydrogen-like state. A state with no unpaired electron is spin-restricted. Each method has its own state of each charge, which is the lowest that it found, except that one with a spread carrier has to be 0.7 eV lower to count, and one with a carrier trapped elsewhere 0.5 eV. Charges that weren't tried can be lower, as the film itself can trap further carriers. A bond is any contact within 0.45 Å of the covalent radii's sum that no third atom bridges at over 80°. Formation energies have the Fermi level at the method's own valence edge, and exchange atoms with bcc Li. They leave out what the glass itself gained, where undoing the defect shows a gain. If the Li held all the change, its formal valence would be the charge. An atom's spin or share is that in its Voronoi cell.", "charges_tried": ["+1", "0"], "site": "1 of 6", "place_angstrom": [10.66, 0.51, 4.69], "the_host_cells_atoms_by_number_of_bonds_in_r2scan": {"La": {"6": 1, "7": 9, "8": 8, "9": 2}, "O": {"2": 4, "3": 41, "4": 25}, "Si": {"4": 20}}, "structure_before_relaxing_made_from_the_r2scan_host": {"lattice_angstrom": [[11.653, -0.298, -0.091], [-0.302, 11.568, 0.179], [-0.093, 0.178, 11.72]], "positions_angstrom": {"La1": [3.05, 7.36, 1.51], "La2": [6.47, 0.7, 4.07], "La3": [3.47, 11.09, 6.94], "La4": [6.36, 5.7, 11.92], "La5": [8.95, 8.42, 9.09], "La6": [4.01, 3.7, 6.88], "La7": [3.03, 3.12, 10.58], "La8": [7.84, 4.84, 3.77], "La9": [9.63, 1.43, 6.59], "La10": [5.71, 7.01, 6.27], "La11": [9.17, 8.69, 0.76], "La12": [8.57, 8.97, 4.64], "La13": [1.83, 1.69, 4.44], "La14": [5.5, 8.92, 10.52], "La15": [0.8, 5.25, 5.15], "La16": [1.0, 9.19, 10.08], "La17": [8.25, 2.03, 0.75], "La18": [0.55, 9.43, 4.1], "La19": [9.4, 4.16, 9.6], "La20": [11.39, 0.55, 10.9], "O21": [3.84, 5.47, 2.42], "O22": [8.76, 4.33, 6.16], "O23": [4.44, 1.96, 8.68], "O24": [2.73, 4.1, 4.5], "O25": [10.22, 10.45, 3.8], "O26": [8.05, 2.73, 8.0], "O27": [0.82, 5.03, 11.79], "O28": [10.61, 6.12, 10.33], "O29": [3.31, 9.56, 11.32], "O30": [4.71, 10.83, 9.09], "O31": [1.0, 10.98, 5.93], "O32": [3.72, 4.87, 9.14], "O33": [5.69, 11.17, 6.44], "O34": [7.97, -0.02, 8.05], "O35": [0.23, 3.85, 2.39], "O36": [10.78, 2.97, 7.98], "O37": [6.52, 0.99, 10.16], "O38": [7.56, 9.22, 2.39], "O39": [1.23, 7.6, 6.42], "O40": [7.45, 6.61, 2.19], "O41": [8.63, 6.14, 8.18], "O42": [8.06, 11.12, 5.7], "O43": [10.46, 9.49, 10.63], "O44": [6.14, 7.95, 4.11], "O45": [10.28, 7.98, 2.83], "O46": [1.17, 2.32, 9.37], "O47": [5.41, 7.98, 1.34], "O48": [3.39, 6.13, 6.46], "O49": [8.51, 0.49, 2.81], "O50": [10.4, 10.99, 7.6], "O51": [1.55, 3.96, 7.16], "O52": [1.65, 11.4, 3.25], "O53": [1.45, 2.31, 0.5], "O54": [10.66, 6.03, 1.2], "O55": [1.34, 11.13, 11.65], "O56": [3.66, 11.09, 1.59], "O57": [4.09, 11.18, 4.22], "O58": [7.81, 4.11, 11.17], "O59": [0.66, 1.55, 6.87], "O60": [7.17, 2.53, 5.49], "O61": [6.12, 1.41, 1.72], "O62": [10.69, 6.03, 6.61], "O63": [3.95, 0.71, 10.83], "O64": [10.16, -0.5, 1.01], "O65": [0.85, 6.93, 3.27], "O66": [4.82, 3.41, 0.33], "O67": [7.3, 9.07, 7.2], "O68": [8.18, 6.73, 5.61], "O69": [11.04, 1.25, 2.76], "O70": [9.22, 3.16, 2.77], "O71": [10.53, 2.89, 11.73], "O72": [5.28, 4.91, 4.62], "O73": [1.35, 10.97, 8.48], "O74": [6.67, 3.88, 2.0], "O75": [4.08, 6.75, 11.0], "O76": [11.21, 8.07, 8.29], "O77": [10.62, 8.46, 5.73], "O78": [5.19, 7.18, 8.74], "O79": [3.65, 8.7, 6.68], "O80": [7.6, 7.63, 10.94], "O81": [2.58, 7.3, 8.74], "O82": [3.49, 1.66, 5.88], "O83": [9.09, 1.1, 10.24], "O84": [4.41, 2.93, 3.01], "O85": [7.55, 10.25, 10.46], "O86": [6.26, 4.59, 7.09], "O87": [11.2, 2.86, 4.73], "O88": [2.76, 9.1, 3.09], "O89": [10.27, 5.47, 3.82], "O90": [0.98, 7.61, 11.83], "Si91": [9.04, 5.86, 6.67], "Si92": [5.41, 2.85, 1.72], "Si93": [0.38, 3.47, 0.78], "Si94": [0.31, 11.45, 7.35], "Si95": [5.01, 0.74, 9.56], "Si96": [6.53, 7.95, 2.53], "Si97": [10.01, -0.03, 2.56], "Si98": [7.11, 10.66, 6.96], "Si99": [7.39, 3.51, 6.77], "Si100": [7.89, 0.19, 9.69], "Si101": [11.33, 7.54, 6.81], "Si102": [3.9, 6.44, 9.42], "Si103": [0.68, 2.85, 7.93], "Si104": [2.75, 7.46, 7.09], "Si105": [-0.1, 6.41, 11.7], "Si106": [10.93, 6.48, 2.76], "Si107": [3.11, 10.69, 3.06], "Si108": [4.08, 4.46, 3.64], "Si109": [2.93, 11.05, 11.85], "Si110": [10.71, 2.8, 3.18], "Li111": [10.66, 0.51, 4.69]}}, "gap_in_hse06_ev": 6.17, "gap_in_r2scan_ev": 4.92, "levels": [{"charges": "+1/0", "above_valence_edge_in_hse06_ev": 5.71, "below_conduction_edge_in_hse06_ev": 0.45, "above_valence_edge_in_r2scan_ev": 4.84}], "vertical_levels": [{"from_charge": "0", "to_charge": "+1", "above_valence_edge_in_hse06_ev": 4.38, "below_conduction_edge_in_hse06_ev": 1.78}], "states_in_hse06": [{"charge": "+1", "unpaired_electrons": 0, "lowest_of_the_charges_tried_at_fermi_levels": "below 5.71 eV", "formation_energy_in_r2scan_ev": -3.54, "correction_included_in_hse06_ev": 0.14, "bonds_of_the_added_Li": "O at 1.89, O at 1.91, O at 1.97, O at 1.98 Å", "unpaired_electrons_tried_in_either_method": [0], "starts": {"HSE06": 1, "r²SCAN": 8}, "largest_force_ev_per_angstrom": 0.044, "relaxed_positions_of_atoms_that_moved_over_0.15_angstrom": {"La3": [3.32, 11.21, 6.86], "La5": [8.93, 8.66, 9.0], "La9": [9.6, 1.43, 6.74], "La11": [9.25, 8.55, 0.78], "La13": [2.62, 1.96, 3.59], "La15": [0.77, 5.06, 5.22], "La17": [8.44, 2.11, 0.75], "La18": [0.62, 9.13, 4.27], "La19": [9.32, 4.35, 9.42], "La20": [11.26, 0.37, 10.76], "O21": [4.1, 5.58, 2.3], "O23": [4.26, 1.89, 8.6], "O24": [2.94, 4.3, 4.42], "O25": [10.32, 10.33, 3.83], "O27": [0.97, 4.82, 12.0], "O28": [10.85, 5.81, 10.35], "O30": [4.56, 10.8, 9.03], "O31": [0.71, 10.8, 6.1], "O35": [0.39, 3.67, 2.69], "O36": [10.74, 2.91, 8.17], "O37": [6.38, 0.99, 10.07], "O39": [1.17, 7.46, 6.45], "O41": [8.55, 6.32, 8.12], "O45": [10.43, 7.87, 2.83], "O46": [1.17, 2.34, 9.55], "O50": [10.29, 10.88, 7.91], "O52": [1.55, 11.25, 3.56], "O53": [1.93, 2.34, 1.01], "O54": [10.78, 5.87, 1.24], "O56": [3.35, 11.24, 1.64], "O57": [4.05, 11.41, 4.08], "O58": [7.99, 4.17, 11.17], "O59": [0.53, 1.43, 7.13], "O64": [10.32, -0.62, 1.04], "O65": [0.95, 6.79, 3.34], "O66": [4.96, 3.46, 0.3], "O69": [11.14, 1.08, 3.01], "O70": [9.33, 3.07, 2.79], "O71": [10.85, 2.5, 12.04], "O72": [5.52, 5.16, 4.54], "O73": [1.31, 10.87, 8.59], "O74": [6.88, 3.93, 1.91], "O77": [10.55, 8.32, 5.81], "O79": [3.46, 8.79, 6.6], "O82": [3.34, 1.76, 5.69], "O84": [4.66, 3.11, 3.0], "O86": [6.13, 4.5, 7.07], "O87": [11.02, 2.79, 4.94], "O90": [1.09, 7.43, 11.84], "Si92": [5.61, 2.94, 1.66], "Si93": [0.62, 3.26, 1.07], "Si94": [0.18, 11.33, 7.54], "Si95": [4.87, 0.7, 9.5], "Si97": [10.1, -0.15, 2.57], "Si101": [11.29, 7.42, 6.89], "Si103": [0.64, 2.78, 8.09], "Si105": [0.06, 6.18, 11.76], "Si106": [11.04, 6.36, 2.78], "Si108": [4.31, 4.69, 3.6], "Si110": [10.75, 2.64, 3.36], "Li111": [11.95, -0.08, 4.39]}}, {"charge": "0", "unpaired_electrons": 1, "carriers": "on or beside the defect", "lowest_of_the_charges_tried_at_fermi_levels": "above 5.71 eV", "formation_energy_in_r2scan_ev": 1.3, "bonds_of_the_added_Li": "O at 1.92, O at 1.95, O at 2.18, La at 3.20, La at 3.20 Å", "atoms_with_most_spin": [{"atom": "La9", "spin": 0.35, "from_the_added_atom_angstrom": 3.2, "bonds": "O at 2.38, O at 2.44, O at 2.48, O at 2.50, O at 2.64, O at 2.70, O at 3.04, O at 3.16, Li at 3.20 Å"}, {"atom": "Li111", "spin": 0.19}], "unpaired_electrons_tried_in_either_method": [1], "starts": {"HSE06": 1, "r²SCAN": 15}, "largest_force_ev_per_angstrom": 0.032, "relaxed_positions_of_atoms_that_moved_over_0.15_angstrom": {"La2": [6.67, 0.69, 4.08], "La3": [3.34, 11.25, 6.74], "La9": [9.52, 1.39, 6.94], "La13": [2.28, 2.13, 3.6], "La18": [0.61, 9.34, 4.22], "La20": [11.19, 0.37, 10.65], "O21": [4.15, 5.62, 2.25], "O23": [4.27, 1.83, 8.5], "O24": [2.89, 4.42, 4.36], "O26": [7.95, 2.87, 8.08], "O27": [0.72, 4.94, 11.65], "O29": [3.27, 9.63, 11.47], "O30": [4.51, 10.74, 9.01], "O31": [0.56, 10.86, 6.12], "O34": [7.83, -0.05, 8.08], "O37": [6.3, 0.92, 10.08], "O49": [8.61, 0.43, 2.66], "O50": [10.44, 11.09, 8.22], "O52": [1.75, 11.38, 3.71], "O53": [1.73, 2.42, 0.68], "O55": [1.19, 11.1, 11.56], "O56": [3.3, 11.38, 1.62], "O57": [4.33, 11.17, 4.05], "O59": [0.57, 1.53, 7.04], "O60": [7.04, 2.51, 5.58], "O63": [3.8, 0.72, 10.75], "O64": [10.32, -0.63, 0.98], "O69": [11.17, 1.16, 2.78], "O70": [9.33, 3.1, 2.86], "O71": [10.65, 2.64, 11.71], "O72": [5.48, 5.09, 4.52], "O79": [3.5, 8.82, 6.59], "O82": [3.36, 1.8, 5.54], "O83": [8.88, 1.07, 10.32], "O84": [4.47, 3.11, 2.94], "O87": [11.69, 2.86, 4.6], "Si94": [0.24, 11.46, 7.58], "Si95": [4.82, 0.65, 9.44], "Si100": [7.7, 0.16, 9.72], "Si108": [4.28, 4.7, 3.54], "Si109": [2.77, 11.13, 11.85], "Si110": [10.84, 2.73, 3.22], "Li111": [11.47, 0.19, 4.71]}}]}